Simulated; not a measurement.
{"property": "XPS core-level shifts at a defect", "host": "wurtzite ZnO", "formula": "ZnO", "space_group": "P6_3mc", "defect": "N on a site of O next to an interstitial H", "symbol": "N_O–H_i(0)", "charge": 0, "series": ["Core-level shifts of N in wurtzite ZnO", "Core-level shifts of the host's atoms around a guest on a site of O next to an interstitial H in wurtzite ZnO"], "method": "Every value is calculated by DFT, and not measured, in the plane-wave PAW program VASP 6.6.1. The cell has 140 sites, on a lattice from r²SCAN in our DFT code, with one mean-value k-point, a cutoff of 410 eV, a finer grid for the density than usual and the PAW files H, N, O and Zn. The start is the lowest state of this charge in an earlier search of many sites, shapes and spins, in r²SCAN and HSE06. Its relaxation is in the meta-GGA r²SCAN, as a closed shell. That state's bonds, charges and core levels are used to choose at most three atoms, within 5.5 Å of the defect. On that structure, r²SCAN, the screened hybrid HSE06 and the GGA PBEsol give each one's binding energy as the difference of two total energies (ΔSCF), without and with a whole core hole. Its electron leaves the cell, the valence electrons relax, and the atoms and the other core electrons are held. The hole has no spin, and there is no spin–orbit coupling. Such an energy holds a constant of the PAW file, so only its shift is given, from a reference in the same supercell. Our own code aligns each cell with the perfect one by its far atoms' core levels, and takes out the potential of a charged defect's images, as Kumagai and Oba's point charges (Phys. Rev. B 89, 195205) in the crystal's calculated static permittivity. Bader charges are from critic2, with the smooth valence density summed in the whole density's basins, so they can differ from all-electron ones. The warm-ups start from neutral atoms' density, which in a charged cell draws a harmless warning from VASP's mixer (BRMIX).", "definitions": "A positive shift is to a higher binding energy. It's that between two peaks of one sample, with one Fermi level, in the limit of few defects. A defect that moves the Fermi level also moves all the peaks together, which isn't counted. A charged defect's own potential is counted, with no screening by free carriers or by a nearby defect of the other sign. The initial-state part is from the Kohn–Sham core level in the ground state, and the screening part is the rest, which is negative where the electrons screen the hole better than at the reference. The final state is the one that an SCF with a closed shell reached, and there are no satellites, widths or intensities. Few atoms lie beside a dilute defect, so a shift doesn't show that its peak could be seen. A small v is a vacancy.", "lab_check": "This method missed its lab check, whose mark was a mean miss of 25%. On 36 shifts of a host's atom with one or two known bonds changed, r²SCAN's mean miss was 0.63 eV, or 56% of the measured shifts' mean size (59% in HSE06 and 52% in PBEsol). Of the 34 that were measured at 0.3 eV or more, it gave 33 the right sign and 1 almost no shift, but it gave the smaller shift of Si–H in silicon the wrong sign. All are lines of O, C, Si, Ge or As, so no metal's line was checked, and none was measured at a lone defect in a bulk crystal. They are of the same bond at a surface, at an interface or in a film, where its strain, screening and charge differ. Our shift was too large in 13 of the 14 where our defect was charged (mostly O–H), and too small in 15 of the 22 where it was neutral. On 6 shifts between two forms of a guest, mostly in heavily doped or implanted samples, r²SCAN's mean miss was 2.55 eV (89%), with every sign right. Most of that miss is from two shifts in SiO₂ between forms of opposite charge, which it made about 2.5 times too large.", "known_error": "In our tests in r²SCAN, a cell about twice as large moved 35 shifts at 16 charged defects by a mean 0.02 eV (1.5% of their mean size) and at most 0.08, and 12 shifts at 6 neutral ones by a mean 0.04 eV (6%) and at most 0.15, at a deep defect in silicon. A cutoff of 600 eV with harder PAW files for the light elements moved 20 shifts by a mean 0.01 eV (0.7%). Like atoms' core levels in the perfect cells differ by up to 0.04 eV, and mostly by under 0.01, so a shift of under 0.1 eV means little. Searching 61 defects again, with three times the random moves, found a lower state at 7 of their 183 stable charges (4%).", "notes": ["H has no core level."], "lines": [{"line": "N 1s", "atom": "N1", "which": "the defect's own N", "neighbours_in_r²SCAN": "1 H at 1.03 Å and 4 Zn at 2.02 to 2.03 Å", "Bader_charge_in_r²SCAN_e": -1.52, "against": "the line of N_O(-1) in the same crystal", "shift_eV": {"r²SCAN": 2.08, "HSE06": 2.17, "PBEsol": 1.83}, "agreement_between_methods": "The three methods agree on the sign. They span 0.34 eV, or 17% of their mean size.", "parts_in_r²SCAN_eV": {"initial_state": 1.54, "screening": 0.54}, "alignment_and_images_included_in_r²SCAN_eV": 0.38, "reference_sites_in_r²SCAN": [{"neighbours": "4 Zn at 1.91 Å", "Bader_charge_e": -1.48}]}, {"line": "Zn 2p", "atom": "Zn3", "which": "the Zn whose bonds the defect changes most, or one of several such, which is on or near a site of its own, 2.0 Å from the nearest part of the defect", "neighbours_in_r²SCAN": "3 O at 1.98 to 1.99 Å and 1 N at 2.02 Å", "Bader_charge_in_r²SCAN_e": 1.29, "against": "the line of Zn in the perfect crystal", "shift_eV": {"r²SCAN": 0.24, "HSE06": 0.23, "PBEsol": 0.22}, "agreement_between_methods": "The three methods agree on the sign. They span 0.02 eV, or 9% of their mean size.", "parts_in_r²SCAN_eV": {"initial_state": 0.25, "screening": -0.01}, "alignment_and_images_included_in_r²SCAN_eV": 0.02, "reference_sites_in_r²SCAN": [{"neighbours": "4 O at 1.97 to 1.98 Å", "Bader_charge_e": 1.27}]}, {"line": "O 1s", "atom": "O10", "which": "of the O at and around the defect, the one with the largest initial-state shift, which is on or near a site of its own, 2.8 Å from the nearest part of the defect", "neighbours_in_r²SCAN": "4 Zn at 1.97 to 1.99 Å", "Bader_charge_in_r²SCAN_e": -1.27, "against": "the line of O in the perfect crystal", "shift_eV": {"r²SCAN": -0.08, "HSE06": -0.09, "PBEsol": -0.08}, "agreement_between_methods": "The three methods agree that it's within 0.1 eV of zero. They span 0.01 eV.", "parts_in_r²SCAN_eV": {"initial_state": -0.08, "screening": 0.0}, "alignment_and_images_included_in_r²SCAN_eV": 0.02, "reference_sites_in_r²SCAN": [{"neighbours": "4 Zn at 1.97 to 1.98 Å", "Bader_charge_e": -1.27}]}], "structure_in_r²SCAN": {"shape": "One N lies on a 4-fold site of O, with 1 H at 1.03 Å and 4 Zn at 2.02 to 2.03 Å. One H lies between the sites, with 1 N at 1.03 Å, 3 Zn at 2.05 to 2.10 Å and 2 O at 2.32 to 2.34 Å. Those two atoms are 1.03 Å apart.", "largest_force_eV_per_Å": 0.03, "triplet_above_the_closed_shell_at_this_structure_and_k_point_eV": 2.03, "nearest_and_most_shifted_atoms": {"columns": "atom, x, y and z (Å from the defect's middle), Bader charge (e), and initial-state shift (eV; N 1s, O 1s and Zn 2p) from its own site in the perfect crystal, or for one of the defect's own atoms from its reference", "rows": ["N1 -0.422 0.252 0.155 -1.52 +1.54", "H2 0.422 -0.252 -0.155 +0.40 –", "Zn3 -2.083 1.210 0.793 +1.29 +0.25", "Zn4 1.069 1.386 0.918 +1.22 +0.14", "Zn5 -0.632 0.375 -1.857 +1.23 +0.10", "Zn6 -0.666 -1.608 0.925 +1.23 +0.15", "O7 1.020 -2.463 0.218 -1.28 -0.05", "O8 2.655 0.357 0.219 -1.28 -0.05", "Zn9 2.648 -1.523 0.835 +1.27 +0.03", "O10 -0.577 -1.531 -2.433 -1.27 -0.08", "Zn11 1.028 -2.466 -1.770 +1.27 +0.03", "O12 1.045 1.279 -2.434 -1.27 -0.06", "Zn13 2.650 0.350 -1.767 +1.27 +0.03", "O14 1.072 1.294 2.877 -1.27 -0.01", "O15 -0.581 -1.563 2.880 -1.27 +0.00", "O16 -2.152 1.252 2.778 -1.27 +0.03", "O17 -2.156 3.100 0.205 -1.27 +0.05"]}, "references": {"N_O(-1)": "One N lies on a 4-fold site of O, with 4 Zn at 1.91 Å."}, "primitive_cell_Å": ["3.2354 0.0000 0.0000", "-1.6177 2.8020 0.0000", "0.0000 0.0000 5.2115"], "supercell_matrix": [[2, 4, -1], [1, -3, -1], [-4, -3, -1]], "nearest_image_Å": 12.4}, "run_times": ["r²SCAN relaxation in VASP, with core levels and a triplet's single point, 2 runs (140 to 141 atoms): 582 to 687 s each on 16 vCPUs (AMD EPYC).", "r²SCAN relaxation of the perfect cell in VASP, with core levels (140 atoms): 606 s on 16 vCPUs (AMD EPYC).", "r²SCAN single point in VASP, and its Bader charges in critic2, 3 runs (140 to 141 atoms): 384 to 525 s each on 16 vCPUs (AMD EPYC).", "r²SCAN single points without a core hole and with each, in VASP, from a semilocal warm-up, 4 runs (140 to 141 atoms): 648 to 1,756 s each on 16 vCPUs (AMD EPYC, Intel Xeon).", "HSE06 single point without a core hole, in VASP, from a semilocal warm-up, 3 runs (140 to 141 atoms): 999 to 1,822 s each on 16 vCPUs (AMD EPYC, Intel Xeon).", "HSE06 single point with a core hole, in VASP, from a semilocal warm-up, 6 runs (140 to 141 atoms): 1,057 to 1,996 s each on 16 vCPUs (AMD EPYC, Intel Xeon).", "PBEsol single points without a core hole and with each, in VASP, from a semilocal warm-up, 4 runs (140 to 141 atoms): 468 to 1,160 s each on 16 vCPUs (AMD EPYC).", "PBEsol single point without a core hole, in VASP, from a semilocal warm-up (140 atoms): 241 s on 16 vCPUs (AMD EPYC)."]}